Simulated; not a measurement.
{"formula": "AgCuAlF6", "space_group": "C2/c", "property": "relaxed structure and formation energy", "method": {"name": "r²SCAN+U (U = 3 eV on Cu)", "program": "dft", "known_error": "On oxides, oxysalts and halides of mono- and divalent Cu in our tests, each left out of the fit of its elements' energies, it missed measured formation enthalpies by 0.02 eV per atom on average. Its competing phases and elements may have used any of our builds. Put on one zero, their energies agreed within 0.13 meV per atom in nine of ten, but about one magnetic run in fifty ended in another state."}, "notes": ["A learned potential took the relaxation's first steps, and DFT finished it. No distortion of lower symmetry was looked for, except any that an order of spins or orbitals brings, so the crystal may be unstable against one.", "The hull is built from a list of measured and predicted phases of these elements, in the same method. Most of those were relaxed by a learned potential and then loosely by DFT, which in a few left the potential's cell as it was.", "The energies of the metals with a U, and of O₂, F₂ and Cl₂, each have a shift that is fitted to measured formation enthalpies.", "A label such as F1 counts that element's sites, in the structure's order.", "The formation energy is relative to fcc Ag, Cu's fitted energy, fcc Al and F₂'s fitted energy.", "Our list of phases has no other structure of this formula, so none was compared.", "In our tests on five chlorides and bromides, the gap in r²SCAN with a U was up to 1.5 eV too narrow. We have tested no fluoride, whose gap may be several eV too narrow.", "r²SCAN+U can choose the wrong magnetic order, or give one to a crystal that really has none.", "Where Cu is beyond divalent, the gap and the moments can be false: r²SCAN with a U gave both to LaCuO₃, whose films are paramagnetic metals (Wang et al., arXiv:2504.07369, 2025).", "With a U, an order of the d orbitals can distort a crystal far more than it really does."], "caution": "Some of these results are doubtful; see the notes after them.", "structure": {"cell": {"a": 5.06, "b": 9.031, "c": 10.303, "beta": 90.49}, "sites": [["Ag", "4a", 0, 0, 0], ["Cu", "4e", 0, 0.329, 0.25], ["Al", "4e", 0, 0.6631, 0.25], ["F", "8f", 0.1384, 0.4819, 0.6526], ["F", "8f", 0.1763, 0.1932, 0.656], ["F", "8f", 0.2169, 0.1781, 0.1439]], "relaxed_in": "r²SCAN+U (U = 3 eV on Cu)", "before_relaxation": {"source": "a calculated one from the Alexandria database", "space_group": "P-31c", "cell": {"a": 5.227, "c": 10.266}, "sites": [["Ag", "2b", 0, 0, 0], ["Cu", "2c", "1/3", "2/3", 0.25], ["Al", "2d", "2/3", "1/3", 0.25], ["F", "12i", 0.0329, 0.387, 0.6492]]}}, "values": {"formation_energy_eV_per_atom": -2.584, "energy_above_hull_meV_per_atom": 43, "band_gap_eV": 1.37, "gap_is_direct": false, "least_direct_gap_eV": 1.42, "density_g_per_cm3": 4.41, "volume_Å3_per_atom": 13.08, "magnetic_order": "antiferromagnetic", "kind_of_order_is_decided_in_this_method": false, "net_moment_μB_per_formula_unit": 0.0, "dimensions_of_bonding": 3, "is_polar": false, "nearest_neighbours_Å": {"Al–F": 1.8, "Cu–F": 1.91, "Ag–F": 2.43}, "neighbours": {"Ag": "6 F (2 at 2.43, 2 at 2.44 and 2 at 2.53 Å) [AgF₆ octahedron, angles 84 to 96°]", "Cu": "6 F (2 at 1.91, 2 at 2.07 and 2 at 2.10 Å) [CuF₆ octahedron, uneven bonds, angles 71 to 98°]", "Al": "6 F (4 at 1.80 and 2 at 1.85 Å) [AlF₆ octahedron, angles 83 to 95°]", "F1": "1 Al at 1.80 Å, 1 Cu at 2.10 Å (Al–F–Cu 101°) and 1 Ag at 2.43 Å", "F2": "1 Al at 1.85 Å, 1 Cu at 1.91 Å (Al–F–Cu 103°) and 1 Ag at 2.53 Å", "F3": "1 Al at 1.80 Å, 1 Cu at 2.07 Å (Al–F–Cu 99°) and 1 Ag at 2.44 Å"}, "shortest_distances_of_other_pairs_Å": {"Cu–Al": 2.94, "Ag–Al": 3.88, "Ag–Cu": 3.91}, "lowest_mixture_of_other_formulas": [{"formula": "Ag2AlF5", "space_group": "Immm", "share_of_atoms": 0.444, "formation_energy_eV_per_atom": -2.558, "structure_is_from": "Alexandria"}, {"formula": "CuF2", "space_group": "P2_1/c", "share_of_atoms": 0.333, "formation_energy_eV_per_atom": -1.878, "structure_is_from": "the Materials Project"}, {"formula": "AlF3", "space_group": "R-3c", "share_of_atoms": 0.222, "formation_energy_eV_per_atom": -3.886, "structure_is_from": "the Materials Project"}], "energy_above_that_mixture_meV_per_atom": 43}, "notes_on_the_results": {"notes": ["The lowest orders that were compared lie within 1 meV per magnetic atom of each other, so in this method the crystal would order only below about 10 K, if at all, unless other pairs of spins couple more strongly.", "The crystal's relaxation began in space group P-31c with 18 atoms in the primitive cell, and didn't keep that symmetry.", "Through its 6 F, Ag shares corners with 6 Cu and 6 Al. Through its 6 F, Cu shares edges with 3 Al, and corners with 6 Ag. Through its 6 F, Al shares edges with 3 Cu, and corners with 6 Ag.", "The magnetic order is undecided, since the lowest states are too close to rank with confidence.", "The gap depends on the order: in r²SCAN+U and on the same k-points, another state, with a net moment of 1.0 μB per formula unit, has a gap that is 0.06 eV narrower.", "Occupations of the d shells' natural orbitals, out of 1 for each spin, with U = 3 eV on Cu: Cu, majority 1.00 × 3, 0.99 × 2 and minority 1.00 × 4, 0.19.", "The electrons with a U may settle in several states, and this is the lowest that a search found in this cell. The orbitals with a U have less symmetry than the starting structure, and the atoms were free to follow.", "The band gap is indirect, from Γ to a point near k = (0.46, 0, 0.14). The least direct gap lies at the zone-boundary point k = (0.5, 0.5, 0). Here k is in the reciprocal axes of the conventional cell."]}, "run_times": {"relaxation_and_ground_state": ["The learned potential PET-MAD, first guess at the structure, which DFT may not use (18 atoms): 10 s on 4 vCPUs (AMD EPYC).", "r²SCAN+U single point (18 atoms, 48 k-points, spin-polarised): 28 s on 4 vCPUs (AMD EPYC).", "r²SCAN+U search for the lowest filling of the orbitals, 3 runs (18 atoms, 12 k-points, spin-polarised, light settings): 21 s to 2.5 min each on 4 vCPUs (AMD EPYC), summing to 5.0 min.", "r²SCAN+U single point, 15 runs (18 atoms): from 12 s (30 k-points, light settings) to 52 s (48 k-points, spin-polarised) on 4 vCPUs (AMD EPYC), summing to 6.6 min.", "r²SCAN+U single point, 8 runs (36 atoms, spin-polarised, light settings): from 12 s to 15 s (both of those: 16 k-points) on 16 vCPUs (AMD EPYC), summing to 1.8 min.", "r²SCAN+U relaxation, 5 runs (18 atoms, spin-polarised): from 20 s to 35 s (both of those: 160 k-points, 2 steps) on 16 vCPUs, summing to 2.3 min.", "r²SCAN+U single point with band energies, 3 runs (18 atoms, 160 k-points, spin-polarised): from 37 s (bands at 34 k-points) to 43 s (bands at 78 k-points) on 16 vCPUs (AMD EPYC), summing to 2.0 min.", "Together these used 2.5 vCPU-hours."]}}